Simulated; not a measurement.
{"material": "amorphous SiO₂/largely crystalline HfO₂ with an oxide layer of 75% Gd and 25% Ca", "family": "dipole layers between amorphous silica and largely crystalline hafnia", "design": {"dopant": "Gd", "codopant": "Ca", "share": 25}, "added_cations_1e14_per_cm2": {"Ca": 1.81, "Gd": 5.44}, "method": "Learned potentials made this structure. NEP89 quenched the two films, and PET-MAD relaxed them, and then, with every mass set to 25 u, melted the middle of the stack at 5000 K, held it at 3200 K for 4.5 ps, cooled it to 1400 K in 9 ps and then to 100 K, and relaxed it. r²SCAN in VASP at 420 eV (PAW, Γ point, dipole correction) then relaxed it for up to 12 steps, towards 0.12 eV/Å. Atoms tagged 0 stayed where the potentials put them, and those tagged 2 moved as one body. A threshold shift is the vacuum step of a blank, which is the same stack with a layer of HfO₂, less this stack's. The learned potential is poor for open 4f shells, so it melted Y in place of Gd, and only the DFT relaxation tells the two apart. There Gd is trivalent, with its 4f electrons held in the core, so their levels are left out of the gap. Our DFT code has no PAW file of Eu, Gd or Yb with 4f in the core, so VASP calculated these cells. The undoped ones are our DFT code's.", "check_against_measurements": "This method missed its check: for six elements, differences between mean shifts were 0.32 V off, where 0.25 was allowed and predicting no change gives 0.44. That supports a large change's direction, and not its size. The other quantities are unchecked. No measured shift was compared for Ca. Measured with Gd alone, in other stacks: about −0.35 V from a cap of unknown dose, though +0.11 V without the gate's silicon overlayer (Caraveo-Frescas et al., Applied Physics Letters, 2012).", "limits": "There is no silicon channel, gate metal or fixed charge, and the layer was put at the interface by hand. The potentials have no explicit long-range electrostatics. PET-MAD's energies favour large dipoles more than r²SCAN's do, so it probably exaggerates differences between layers. The slab's free faces can set its gap. The melt's height is fixed by an assumed volume for each oxide, which the added thickness mostly repeats.", "note": "This is one small glass. Its step scatters from glass to glass by 0.6 to 1.2 V, depending on the layer, so only the mean of many is a prediction. A state's shares are of its weight inside VASP's PAW spheres, and another division would give other shares.", "zero_of_the_shifts": "The blank only adds HfO₂ to HfO₂, which should shift nothing, yet its vacuum step lies 0.26 ± 0.05 V from that of the stack with no layer, for an unknown cause. So the zero of these shifts is unsure by about that much, and those from the blank were mostly more negative than the measured ones.", "threshold_shift_of_all_cells_V": {"mean": -0.67, "standard_error": 0.079, "cells": 127, "mean_from_the_stack_with_no_layer": -0.409}, "r2SCAN": {"vacuum_step_hafnia_less_silica_eV": -1.63, "slab_gap_eV": 4.13, "highest_filled_state_shares": {"O": 0.94, "Si": 0.01, "Hf": 0.0, "Gd": 0.05, "Ca": 0.0}, "lowest_empty_state_shares": {"O": 0.23, "Si": 0.01, "Hf": 0.43, "Gd": 0.32, "Ca": 0.01}, "threshold_shift_V": -0.194, "largest_force_left_eV_per_angstrom": 0.28, "dopants": {"Ca": {"effective_coordination_number": 4.57, "oxygen_bond_angstrom": 2.342, "share_of_its_oxygens_on_Si": 0.56, "share_of_its_oxygens_on_Hf": 0.33}, "Gd": {"effective_coordination_number": 5.25, "oxygen_bond_angstrom": 2.264, "share_of_its_oxygens_on_Si": 0.35, "share_of_its_oxygens_on_Hf": 0.57}}, "Si_O_Si_bridges": 44, "oxygens_on_one_Si": 8, "O_O_bonds": 0}, "structure_from_the_learned_potentials": {"cell_angstrom": [10.5, 10.5, 29.0], "elements": "O Si O O O O O O Si Si O O O Si O O O Si O O Si O O O Si Si O Si Si Si Si O O O O O O Si Si O Si O Si O O O O O Si Si O O O Si O O O Si O O Si O Si O O Si Si O O O O O Hf O O O Hf O O O O O O O O O Hf O Hf O O O O O O O Hf O O O O O Hf O Hf O O O Hf O Hf Hf Hf O O O Hf O Hf Hf O O O Hf Hf O Hf O Hf O O Hf O O O Hf O Hf Hf Hf O Hf O O Gd Ca O O O O Gd O O Gd O Ca Gd O Gd Gd O O O", "tags": "1100001100011111010100011011000110001000100101011100010010010101011010002121112222112222121221221112211112122222121211112112212221221111121221111111111111111111111", "positions_angstrom": [[0.341, 4.334, 12.003], [0.845, 1.12, 9.424], [7.84, 9.416, 5.766], [8.157, 5.403, 7.555], [1.144, 0.239, 6.013], [3.814, 4.537, 5.753], [6.234, 8.738, 10.569], [6.777, 0.781, 9.797], [5.002, 1.686, 6.288], [2.759, 5.348, 6.716], [5.724, 2.92, 5.542], [3.516, 1.653, 11.605], [4.31, 10.29, 9.869], [3.201, 0.139, 11.033], [8.31, 4.262, 12.492], [3.568, 6.574, 12.288], [7.448, 3.324, 9.064], [9.407, 5.034, 11.613], [1.737, 1.59, 8.135], [3.146, 9.654, 12.272], [8.158, 5.497, 5.928], [0.932, 2.723, 5.815], [3.029, 6.828, 6.134], [9.194, 4.976, 9.984], [9.47, 8.175, 11.79], [9.995, 9.21, 8.818], [9.682, 8.548, 10.248], [0.712, 2.739, 12.136], [6.322, 9.556, 6.332], [4.019, 7.942, 6.75], [8.679, 4.283, 8.606], [5.083, 5.616, 10.132], [9.746, 6.606, 12.003], [1.177, 5.092, 6.615], [6.14, 9.698, 7.95], [0.122, 8.522, 5.77], [10.26, 9.303, 12.658], [4.744, 5.787, 8.612], [5.435, 4.437, 5.997], [9.903, 0.354, 8.868], [4.786, 5.707, 11.722], [5.652, 0.36, 5.672], [0.051, 3.935, 6.393], [4.433, 4.196, 12.279], [9.838, 3.474, 7.787], [5.365, 2.849, 10.359], [8.956, 8.503, 7.806], [1.754, 0.074, 10.274], [9.967, 0.21, 13.466], [6.273, 2.224, 9.199], [4.578, 7.365, 8.187], [5.369, 8.294, 5.918], [9.338, 4.465, 5.439], [6.4, 8.087, 12.049], [8.583, 6.984, 5.528], [2.973, 9.179, 6.659], [0.699, 2.323, 10.526], [1.333, 9.26, 6.616], [5.412, 1.902, 7.834], [1.722, 2.825, 13.39], [9.041, 8.372, 6.184], [5.676, 8.73, 13.362], [1.845, 1.586, 6.515], [7.97, 8.36, 12.43], [5.596, 4.886, 7.559], [4.804, 2.622, 11.86], [5.856, 9.954, 9.532], [3.397, 1.702, 6.105], [0.482, 0.118, 14.702], [3.217, 5.222, 8.299], [0.969, 8.95, 8.173], [6.674, 5.241, 5.298], [6.473, 7.755, 23.276], [4.114, 4.36, 18.083], [10.429, 6.016, 23.649], [6.537, 2.439, 19.081], [8.118, 9.349, 17.918], [9.359, 2.536, 20.066], [2.371, 9.512, 23.696], [5.176, 9.504, 23.645], [2.689, 4.257, 21.872], [10.47, 4.268, 21.686], [4.156, 9.501, 20.031], [1.334, 2.486, 19.818], [2.371, 6.007, 23.69], [7.945, 0.758, 21.885], [6.471, 0.756, 23.272], [7.617, 9.509, 23.702], [0.124, 4.192, 19.579], [10.476, 0.759, 21.689], [1.302, 6.063, 19.838], [10.421, 2.52, 23.64], [2.695, 0.757, 21.881], [4.048, 5.958, 20.049], [5.226, 7.749, 21.687], [7.948, 7.762, 21.891], [4.98, 4.043, 16.251], [6.584, 10.112, 16.437], [8.911, 0.875, 17.962], [5.219, 4.254, 21.679], [2.365, 2.512, 23.691], [6.593, 5.94, 19.859], [5.461, 0.781, 19.63], [9.259, 9.528, 19.894], [2.738, 2.536, 18.347], [10.478, 7.773, 21.696], [1.407, 1.07, 17.728], [7.942, 4.263, 21.879], [3.809, 6.006, 22.162], [7.612, 2.509, 23.691], [9.06, 6.012, 22.175], [1.222, 4.261, 23.269], [2.721, 6.043, 18.458], [5.224, 0.751, 21.684], [1.239, 9.617, 19.593], [5.174, 6.0, 23.641], [5.477, 7.787, 19.504], [3.194, 9.618, 15.789], [0.217, 7.86, 19.583], [8.043, 6.002, 18.456], [5.17, 2.507, 23.638], [6.668, 4.58, 17.57], [1.654, 7.232, 14.491], [1.227, 7.762, 23.279], [1.222, 0.761, 23.274], [3.485, 2.61, 16.214], [3.811, 9.508, 22.168], [7.617, 6.005, 23.7], [9.055, 2.512, 22.166], [9.206, 4.27, 18.037], [10.427, 9.52, 23.66], [3.806, 2.508, 22.161], [4.085, 2.556, 20.014], [9.061, 8.869, 16.054], [6.595, 9.681, 19.337], [8.05, 2.71, 17.314], [4.23, 0.848, 18.023], [6.467, 4.256, 23.267], [10.49, 0.845, 19.457], [9.064, 9.512, 22.18], [2.696, 7.76, 21.884], [5.515, 4.219, 19.566], [4.089, 7.592, 18.106], [9.287, 5.919, 20.078], [7.81, 2.576, 13.79], [0.925, 2.123, 15.542], [6.871, 7.618, 17.945], [4.238, 5.342, 15.116], [9.343, 7.6, 18.166], [9.1, 2.731, 15.649], [2.888, 9.505, 18.152], [8.382, 0.348, 13.841], [5.782, 2.069, 13.014], [0.769, 8.599, 15.762], [6.394, 2.573, 15.825], [2.422, 5.097, 13.642], [7.454, 9.158, 14.736], [1.512, 7.667, 17.78], [4.742, 0.733, 15.858], [3.448, 8.265, 13.774], [6.17, 6.484, 12.148], [10.037, 1.678, 12.692], [1.602, 4.267, 17.99]]}, "structure_after_r2SCAN": {"cell_angstrom": [10.5, 10.5, 29.0], "elements": "O Si O O O O O O Si Si O O O Si O O O Si O O Si O O O Si Si O Si Si Si Si O O O O O O Si Si O Si O Si O O O O O Si Si O O O Si O O O Si O O Si O Si O O Si Si O O O O O Hf O O O Hf O O O O O O O O O Hf O Hf O O O O O O O Hf O O O O O Hf O Hf O O O Hf O Hf Hf Hf O O O Hf O Hf Hf O O O Hf Hf O Hf O Hf O O Hf O O O Hf O Hf Hf Hf O Hf O O Gd Ca O O O O Gd O O Gd O Ca Gd O Gd Gd O O O", "tags": "1100001100011111010100011011000110001000100101011100010010010101011010002121112222112222121221221112211112122222121211112112212221221111121221111111111111111111111", "positions_angstrom": [[0.295, 4.367, 11.978], [0.814, 1.135, 9.384], [7.84, 9.416, 5.766], [8.157, 5.403, 7.555], [1.144, 0.239, 6.013], [3.814, 4.537, 5.753], [6.281, 8.626, 10.399], [6.765, 0.76, 9.801], [5.002, 1.686, 6.288], [2.759, 5.348, 6.716], [5.724, 2.92, 5.542], [3.458, 1.628, 11.486], [4.301, 10.232, 9.864], [3.141, 0.091, 10.974], [8.212, 4.418, 12.298], [3.468, 6.566, 12.097], [7.448, 3.324, 9.064], [9.413, 5.121, 11.525], [1.737, 1.59, 8.135], [2.996, 9.606, 12.188], [8.158, 5.497, 5.928], [0.932, 2.723, 5.815], [3.029, 6.828, 6.134], [9.252, 5.046, 9.908], [9.449, 8.208, 11.786], [9.995, 9.21, 8.818], [9.684, 8.589, 10.256], [0.72, 2.78, 12.01], [6.322, 9.556, 6.332], [4.019, 7.942, 6.75], [8.679, 4.283, 8.606], [5.123, 5.557, 10.109], [9.802, 6.652, 11.976], [1.177, 5.092, 6.615], [6.14, 9.698, 7.95], [0.122, 8.522, 5.77], [10.206, 9.318, 12.71], [4.744, 5.787, 8.612], [5.435, 4.437, 5.997], [9.903, 0.354, 8.868], [4.733, 5.704, 11.671], [5.652, 0.36, 5.672], [0.051, 3.935, 6.393], [4.424, 4.189, 12.281], [9.838, 3.474, 7.787], [5.412, 2.826, 10.399], [8.956, 8.503, 7.806], [1.693, 0.08, 10.229], [9.841, 0.282, 13.391], [6.279, 2.21, 9.197], [4.578, 7.365, 8.187], [5.369, 8.294, 5.918], [9.338, 4.465, 5.439], [6.39, 8.039, 11.9], [8.583, 6.984, 5.528], [2.973, 9.179, 6.659], [0.668, 2.389, 10.419], [1.333, 9.26, 6.616], [5.412, 1.902, 7.834], [1.813, 2.878, 13.184], [9.041, 8.372, 6.184], [5.56, 8.852, 13.015], [1.845, 1.586, 6.515], [7.928, 8.33, 12.364], [5.596, 4.886, 7.559], [4.708, 2.602, 11.829], [5.848, 9.926, 9.512], [3.397, 1.702, 6.105], [0.32, 0.246, 14.671], [3.217, 5.222, 8.299], [0.969, 8.95, 8.173], [6.674, 5.241, 5.298], [6.61, 8.351, 22.691], [4.251, 4.94, 17.596], [10.566, 6.612, 23.065], [6.659, 3.012, 18.552], [8.228, 9.989, 17.467], [9.481, 3.15, 19.465], [2.508, 10.108, 23.112], [5.313, 10.1, 23.061], [2.826, 4.853, 21.288], [10.607, 4.864, 21.101], [4.28, 10.088, 19.448], [1.464, 3.101, 19.275], [2.508, 6.603, 23.106], [8.082, 1.354, 21.3], [6.608, 1.352, 22.688], [7.754, 10.105, 23.118], [0.268, 4.796, 19.011], [10.613, 1.355, 21.104], [1.453, 6.629, 19.322], [10.558, 3.116, 23.055], [2.832, 1.353, 21.297], [4.201, 6.548, 19.499], [5.363, 8.345, 21.103], [8.085, 8.358, 21.307], [5.122, 4.697, 15.79], [6.656, 10.901, 16.142], [9.09, 1.421, 17.477], [5.356, 4.85, 21.095], [2.502, 3.108, 23.107], [6.736, 6.562, 19.327], [5.542, 1.354, 19.041], [9.37, 10.062, 19.356], [2.888, 3.141, 17.818], [10.615, 8.369, 21.112], [1.554, 1.665, 17.252], [8.079, 4.859, 21.295], [3.946, 6.602, 21.578], [7.749, 3.105, 23.106], [9.197, 6.608, 21.591], [1.358, 4.857, 22.684], [2.869, 6.606, 17.934], [5.362, 1.347, 21.1], [1.33, 10.199, 19.017], [5.311, 6.596, 23.057], [5.593, 8.384, 18.952], [3.52, 10.115, 15.294], [0.379, 8.424, 19.049], [8.169, 6.619, 17.924], [5.307, 3.103, 23.054], [6.793, 5.201, 17.115], [1.58, 7.206, 14.393], [1.364, 8.358, 22.695], [1.359, 1.357, 22.689], [3.6, 3.327, 15.692], [3.948, 10.104, 21.583], [7.754, 6.601, 23.116], [9.192, 3.108, 21.581], [9.332, 4.904, 17.475], [10.564, 10.116, 23.076], [3.943, 3.104, 21.577], [4.227, 3.157, 19.469], [8.804, 9.195, 15.575], [6.711, 10.25, 18.84], [8.154, 3.294, 16.92], [4.284, 1.507, 17.492], [6.604, 4.852, 22.683], [10.665, 1.433, 18.917], [9.201, 10.108, 21.595], [2.833, 8.356, 21.3], [5.668, 4.832, 19.04], [4.249, 8.126, 17.539], [9.429, 6.547, 19.506], [7.785, 2.73, 13.556], [0.846, 2.326, 15.198], [7.006, 8.222, 17.401], [4.43, 6.13, 14.787], [9.574, 8.164, 17.555], [9.182, 3.103, 15.266], [3.004, 10.08, 17.512], [8.231, 0.474, 13.539], [5.583, 1.987, 13.06], [0.41, 8.599, 15.473], [6.544, 3.239, 15.438], [2.29, 5.21, 13.465], [7.021, 9.455, 14.585], [1.665, 8.193, 17.314], [4.799, 1.409, 15.233], [3.46, 8.279, 13.772], [6.11, 6.457, 12.153], [10.061, 1.744, 12.614], [1.735, 4.874, 17.466]]}, "run_times": ["melt and quench of 2 cells with the learned potential PET-MAD, 64 runs (163 atoms): 2,271 to 5,568 s each on 4 vCPUs (AMD EPYC, Intel Xeon).", "r²SCAN relaxation in VASP, 127 runs (163 atoms): 936 to 10,244 s each on 16 vCPUs (AMD EPYC, Intel Xeon).", "HSE06 single point in VASP, 4 runs (163 atoms): 1,462 to 2,427 s each on 16 vCPUs (AMD EPYC, Intel Xeon)."]}